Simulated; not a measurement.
{"formula": "Na4ThNp3S8", "space_group": "R-3m", "property": "Mössbauer parameters", "of": {"nucleus": "237Np"}, "method": {"name": "r²SCAN", "program": "dft", "known_error": "In our tests its isomer shifts missed 6 measured ones by 6 mm/s on average, of a range of 92."}, "notes": ["The parameters are for atoms at rest. They are calculated with harder PAW data than usual. Velocities are for the γ ray of 59.54 keV. The coupling is eQVzz, for the ground level's tabulated quadrupole moment Q of +3886 mb (Stone, IAEA, INDC(NDS)-0833, 2021).", "The isomer shift is against NpAl₂, from the density at the nucleus by a straight line that is fitted to the measured shifts of 6 sites. So few sites, of which only one is in a metal, make the known error itself unsure. The one of Np(VI) was missed by 16 mm/s when it was left out of the fit. We haven't compared this nucleus's calculated couplings with measured ones.", "Spin–orbit coupling is left out, which can move the gradients at and beside Th and Np. In our tests it moved some heavy elements' by next to nothing, and Bi's in Bi₂Se₃ by over half.", "The gradients are those of the magnetic state, whose order, uneven filling of the orbitals or slight distortion can give a site a gradient or an asymmetry that the structure's symmetry forbids.", "The remaining notes are on the crystal's structure and ground state.", "A partly filled 5f shell has several states in r²SCAN, and a calculation can end in one that is up to 0.1 eV per atom above the lowest, with another gap and another ranking of the magnetic orders. In our tests, r²SCAN's volumes for metals with moments on uranium, plutonium or americium ran from 6% too small to 15% too large.", "The ground state's moments on neptunium are the spins alone, without the orbital moments that spin–orbit coupling brings. The real moments on neptunium, and their order, may be quite different, and in many such metals they vanish.", "r²SCAN can give a metal moments that are too large, or that the real one lacks, and can choose the wrong order."], "caution": "The crystal's structure or ground state is in some doubt; see the notes after the results.", "structure": {"cell": {"a": 8.157, "c": 19.992}, "sites": [["Na", "3a", 0, 0, 0], ["Na", "9e", 0.5, 0, 0], ["Th", "3b", 0, 0, 0.5], ["Np", "9d", 0.5, 0, 0.5], ["S", "6c", 0, 0, 0.2449], ["S", "18h", 0.1682, 0.8318, 0.0878]], "relaxed_in": "r²SCAN", "starting_structure": "a calculated one from the Alexandria database"}, "values": {"sites": {"Np": {"isomer_shift_mm_per_s": 24, "quadrupole_coupling_mm_per_s": null}}}, "ground_state": {"method": "r²SCAN", "program": "dft", "energy_above_hull_meV_per_atom": 20, "magnetic_order": "ferromagnetic", "kind_of_order_is_decided_in_this_method": false}, "notes_on_the_results": {"notes": ["At Np the calculation gives a quadrupole coupling eQVzz of +19.38 mm/s, from Vzz = +9.91 at 71° to its shortest bond (to S) and η = 0.40, with Vzz in 10²¹ V/m².", "No quadrupole coupling is given as a value, since the f shell may be partly filled, and this calculation can't be relied on for which of its orbitals are filled.", "No hyperfine field is given, since at Np it usually comes mostly from the 5f electrons' orbital moment, which needs spin–orbit coupling.", "The remaining notes are on the crystal's structure and ground state.", "The magnetic order is undecided, since the lowest states are too close to rank with confidence.", "The ground state's Fermi level lies about 0.5 eV above a gap of about 0.4 eV, with 1 electron between them for every 16 atoms. DFT can miss strong correlation in the 5f bands of neptunium, so the real states at the Fermi level may be quite different."]}, "run_times": {"this_property": ["r²SCAN single point with electric field gradients (16 atoms, 8×8×8 k-mesh, spin-polarised, 800 eV cutoff): 8.5 min on 32 vCPUs (Intel Xeon).", "r²SCAN single point with electric field gradients (16 atoms, 6×6×6 k-mesh, spin-polarised, 800 eV cutoff): 11 min on 16 vCPUs (Intel Xeon).", "Together these used 7.6 vCPU-hours."]}}